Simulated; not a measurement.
{"formula": "C12H18BaN8O10", "space_group": "C2", "property": "refractive index and optical absorption", "method": {"name": "r²SCAN+rVV10 by independent particles, moved to HSE06's gap, without excitons, local fields, phonons or spin–orbit coupling", "program": "dft", "known_error": "In our tests on 54 crystals with direct gaps over 1.2 eV, it missed the refractive index measured below the gap by 3% on average, while Abbe numbers were about a quarter too high, and absorption near the edge was often only half the measured."}, "notes": ["Local fields would lower the index and the absorption most for light polarised perpendicular to its chains.", "Coordinates of k are in the reciprocal axes of the conventional cell.", "The remaining notes are on the crystal's structure and ground state.", "The gap in r²SCAN+rVV10 is typically 20 to 30% too narrow, by our tests."], "structure": {"cell": {"a": 24.65, "b": 4.641, "c": 8.18, "beta": 103.92}, "sites": [["Ba", "2a", 0, 0.0157, 0], ["C", "4c", 0.0459, 0.4013, 0.3202], ["C", "4c", 0.0859, 0.5329, 0.4742], ["C", "4c", 0.1433, 0.579, 0.4379], ["C", "4c", 0.1857, 0.6966, 0.5834], ["C", "4c", 0.2228, 0.9868, 0.7855], ["C", "4c", 0.2387, 0.5977, 0.6521], ["O", "4c", 0.0213, 0.1706, 0.3399], ["O", "4c", 0.0408, 0.5307, 0.1826], ["O", "4c", 0.0831, 0.7609, 0.8668], ["O", "4c", 0.1218, 0.0471, 0.0711], ["O", "4c", 0.1677, 0.6765, 1.0123], ["N", "4c", 0.0897, 0.346, 0.6246], ["N", "4c", 0.1251, 0.8257, 0.9845], ["N", "4c", 0.1764, 0.9416, 0.668], ["N", "4c", 0.2386, 0.2845, 0.2203], ["H", "4c", 0.052, 0.243, 0.6153], ["H", "4c", 0.0683, 0.7403, 0.4991], ["H", "4c", 0.0971, 0.4721, 0.7322], ["H", "4c", 0.1215, 0.1871, 0.6368], ["H", "4c", 0.137, 0.7236, 0.3293], ["H", "4c", 0.1584, 0.3741, 0.3996], ["H", "4c", 0.199, 0.273, 0.1467], ["H", "4c", 0.2302, 0.161, 0.875], ["H", "4c", 0.2385, 0.9171, 0.3795]], "relaxed_in": "r²SCAN+rVV10", "starting_structure": "a measured one from the Crystallography Open Database"}, "values": {"refractive_index_at_long_wavelengths": 1.68, "electronic_permittivity": 2.83, "refractive_index_at_589_nm": 1.71, "refractive_index_at_589_nm_by_polarisation": {"at 27° from c": 1.62, "along b": 1.72, "at 41° from a": 1.78}, "birefringence_at_long_wavelengths": 0.144, "birefringence_at_589_nm": 0.155, "abbe_number": 40, "onset_of_direct_absorption_at_1_per_μm_eV": 4.23, "onset_above_band_gap_eV": 0.04, "onset_of_direct_absorption_at_10_per_μm_eV": 5.72, "direct_absorption_at_589_nm_per_μm": 0, "efficiency_of_an_ideal_solar_cell_0.5_μm_thick_by_direct_absorption_percent": 0.0}, "ground_state": {"method": "r²SCAN+rVV10", "program": "dft", "energy_above_hull_meV_per_atom": 292, "magnetic_order": "none"}, "notes_on_the_results": {"notes": ["Every transition is moved up by 0.97 eV, which makes the least direct gap 4.20 eV, as in HSE06. That is also its band gap.", "The transition across r²SCAN+rVV10's least direct gap, at a point near k = (0.11, 0.48, 0), is weak: its Kane energy 2|p|²/m is 0.04 eV, as a mean over polarisations. That is summed over the 2 transitions within about 0.03 eV of the lowest. The first transition at that point whose mean Kane energy is 1 eV or more lies 1.56 eV higher.", "The polarisations' onsets lie close together: their spread, from where one reaches 1 per μm to where all do, is 0.04 eV.", "Up to 11 eV, the mean ε₂, smoothed, has peaks of 2.9 at 7.0 eV, 2.1 at 7.7 eV, 1.3 at 8.8 eV and 1.8 at 10.2 eV.", "The onsets share the error of HSE06's gap. In our tests on crystals other than halides to which it gave 4 to 6 eV, HSE06 missed 14 measured band gaps by 0.4 eV on average, nearly always too narrow, and 28 edges of absorption by as much, either way."]}, "run_times": {"this_property": ["HSE06 single point with band energies (49 atoms, 15 k-points, bands at 6 k-points): 52 s on 16 vCPUs (AMD EPYC).", "r²SCAN+rVV10 single point with independent-particle optics, 2 runs (49 atoms, 36 k-points): 48 s (1 k-point for the optics, 73 empty bands) and 6.2 min (119 empty bands) on 16 vCPUs (AMD EPYC).", "Together these used 2.1 vCPU-hours."]}}